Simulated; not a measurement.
{"formula": "La2RhAu3Sn4", "space_group": "P-4m2", "property": "optical response and colour of a metal", "method": {"name": "r²SCAN", "program": "dft", "known_error": "In our tests on 21 metals, its reflectance near 633 nm missed the measured one by 4 percentage points in the median, but by 19 to 28 in copper, TiN and AuAl₂, and in an earlier test by 38 in VN."}, "notes": ["The spectrum is that of independent particles, without local fields or spin–orbit coupling. The free electrons' damping isn't calculated, but taken as 0.1 eV. The transitions between bands are smeared by 0.1 eV, and their lifetimes, which would smooth peaks and dips, are left out.", "A reflectance is a flat surface's at normal incidence, and the colour is that of its mirror reflection in daylight. They and ε are means over polarisations. The film is free-standing and has that mean ε, and the sunlight is AM1.5G. The sphere is far smaller than the wavelength, and a value for a range is a mean over photon energy.", "r²SCAN puts the filled d bands of Au too high, so any transitions from them begin too low, in a true metal by some tenths of an eV. r²SCAN misplaces the f levels of La, so the transitions from or to them are unreliable.", "The lowest plasmon is taken as the first energy at which ε₁ rises through zero with an ε₂ under 2, or under 5 if that zero is sharp. The strongest peak of energy loss can lie far higher. Over 8 eV ε₁ often grazes zero, so the plasmon can be many eV wide, and another zero could have counted. Its energy hasn't been tested against measurement."], "structure": {"cell": {"a": 4.621, "c": 11.183}, "sites": [["La", "2g", 0, 0.5, 0.2318], ["Rh", "1a", 0, 0, 0], ["Au", "1b", 0.5, 0.5, 0], ["Au", "2g", 0, 0.5, 0.6409], ["Sn", "1c", 0.5, 0.5, 0.5], ["Sn", "1d", 0, 0, 0.5], ["Sn", "2g", 0, 0.5, 0.8783]], "relaxed_in": "r²SCAN", "starting_structure": "a calculated one from the Alexandria database"}, "values": {"unscreened_plasma_energy_of_free_electrons_eV": 4.2, "least_unscreened_plasma_energy_over_polarisations_eV": 3.47, "polarisation_of_plasmon_and_onset": "across c", "lowest_plasmon_eV": 11.99, "interband_onset_eV": null, "reflectance_percent": {"450 nm": 47, "550 nm": 55, "633 nm": 54, "650 nm": 54}, "permittivity_at_633_nm": {"ε1": -1.5, "ε2": 18}, "interband_ε2": {"0.5 eV": 55, "0.75 eV": 33, "1 eV": 21, "1.25 eV": 22, "1.5 eV": 26, "2 eV": 18, "3 eV": 12, "5 eV": 7.6}, "plasmonic_quality_−ε1/ε2_at_633_nm": 0.08, "colour_CIELAB": {"L*": 79, "a*": -2, "b*": 7, "C*": 7}, "sunlight_absorbed_by_an_opaque_piece_percent": 42, "daylight_through_a_10_nm_film_percent": 27, "width_of_hyperbolic_range_eV": 0.0, "absorption_of_a_small_sphere_in_water_um2_per_um3": {"400 to 700 nm": 18, "700 to 1350 nm": 6.1}, "mean_interband_ε2_from_800_to_2500_nm": 29}, "ground_state": {"method": "r²SCAN", "program": "dft", "energy_above_hull_meV_per_atom": 53, "magnetic_order": "none"}, "notes_on_the_results": {"notes": ["The free electrons' plasma energy is 4.20 eV (4.5 across c and 3.5 along c). The plasmon is given for light polarised across c, where the crystal conducts best. That polarisation's ε₁ first rises through zero at 1.15 eV, but with an ε₂ of 22 that is too damped to count as a plasmon. The lowest zero that is sharp, or has little loss, is the plasmon at 11.99 eV.", "Up to 8 eV, the mean ε₂ of the transitions between bands has a local peak of 31 at 1.4 eV. For light polarised across c, the ε₂ of the transitions between bands is already over 1 at 0.3 eV, the lowest energy that is looked at, so no onset is given. A clear window, in which it stays under 1 just above the plasmon, is looked for only where the plasmon lies under 5 eV.", "At 633 nm, by axis, ε is −3.3 + 19i across c and 2.1 + 17i along c. Depending on the polarisation, it reflects 57% across c and 49% along c, a contrast of 8 points.", "The absorption of a small sphere of it in water has no strong, clear peak between 0.5 and 5 eV, but rises to 68 μm² per μm³ by 5 eV. The sphere's plasmon needs ε₁ near −3.5 and a small ε₂.", "From 1.37 eV to 3.54 eV, ε₁ is negative for one polarisation and positive for another, and that is the widest of several such stretches. But to count as hyperbolic it has to be larger in size than ε₂ in both, and no such range is 0.05 eV wide. Within that stretch it comes nearest at 1.44 eV, where ε is −8.8 + 36i across c and 4.0 + 17i along c."]}, "run_times": {"this_property": ["r²SCAN single point with independent-particle optics (10 atoms, 256 k-points, 128-point k-mesh for the optics, 174 bands, k·p interpolation between the k-points): 82 s on 4 vCPUs (AMD EPYC)."]}}